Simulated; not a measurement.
{"formula": "Mg(ClO4)2", "space_group": "P2_1/c", "property": "dielectric response", "method": {"name": "r²SCAN perturbation theory, at 0 K", "program": "dft", "known_error": "In our tests against measurements, in r²SCAN, electronic permittivities of main-group and closed-shell compounds were typically 4% too high (65 crystals), and static ones under 20 were 4% off (85, mostly measured at room temperature)."}, "notes": ["The indices and the reflectance, at normal incidence, hold well below the gap and above the vibrations, and the polarisability is by Clausius and Mossotti's relation. A single permittivity is a mean over directions, and the single index and the reflectance follow from the mean electronic permittivity. The principal indices are listed lowest first, and the birefringence is their spread.", "Tensors have x along a and y in the plane of a and b, and a Born tensor is that of the atom at its site's listed position, with a row for each direction of the field. An element's sites are numbered in the structure's order.", "The listed frequencies are harmonic, at Γ and transverse, with each degenerate set given once. Stability away from Γ wasn't calculated.", "The remaining notes are on the crystal's structure and ground state.", "The gap in r²SCAN is typically 20 to 30% too narrow, by our tests."], "values": {"static_permittivity": 4.52, "electronic_permittivity": 2.3, "ionic_permittivity": 2.22, "refractive_index": 1.52, "principal_refractive_indices": [1.514, 1.518, 1.521], "birefringence": 0.006, "reflectance_below_the_gap": 0.042, "electronic_polarisability_Å3_per_formula_unit": 10.2, "static_permittivity_tensor": [[4.76, 0, 0.12], [0, 4.74, 0], [0.12, 0, 4.07]], "electronic_permittivity_tensor": [[2.31, 0, -0.01], [0, 2.3, 0], [-0.01, 0, 2.3]], "born_charges_e": [{"site": "Mg", "mean": 2.45, "tensor": [[2.55, 0.09, -0.28], [0.18, 2.54, 0.29], [0.3, -0.26, 2.26]]}, {"site": "Cl", "mean": 3.49, "tensor": [[3.5, -0.14, 0.13], [0.02, 3.47, -0.22], [-0.17, -0.35, 3.5]]}, {"site": "O1", "mean": -1.27, "tensor": [[-1.93, -0.46, 0.45], [-0.53, -0.92, 0.22], [0.42, 0.24, -0.95]]}, {"site": "O2", "mean": -1.26, "tensor": [[-0.72, -0.12, -0.02], [-0.11, -2.14, -0.5], [-0.03, -0.53, -0.93]]}, {"site": "O3", "mean": -0.91, "tensor": [[-0.72, 0.18, 0.26], [0.18, -0.84, -0.3], [0.27, -0.28, -1.18]]}, {"site": "O4", "mean": -1.27, "tensor": [[-1.4, -0.31, -0.69], [-0.28, -0.85, -0.28], [-0.64, -0.31, -1.56]]}], "infrared_active_frequencies_cm-1": [55, 87, 102, 115, 123, 145, 147, 156, 174, 271, 274, 310, 312, 332, 348, 450, 455, 478, 481, 614, 622, 623, 626, 648, 651, 977, 980, 1053, 1073, 1095, 1098, 1238, 1248], "permittivity_that_each_adds": [0.01, 0.01, 0.0, 0.0, 0.11, 0.01, 0.2, 0.02, 0.1, 0.07, 0.47, 0.2, 0.12, 0.24, 0.17, 0.0, 0.0, 0.01, 0.0, 0.03, 0.0, 0.01, 0.01, 0.03, 0.0, 0.02, 0.0, 0.14, 0.0, 0.12, 0.06, 0.05, 0.01], "other_optical_frequencies_cm-1": [65, 71, 100, 114, 122, 128, 146, 146, 172, 184, 203, 250, 450, 456, 473, 481, 611, 617, 620, 622, 640, 647, 979, 984, 1040, 1052, 1063, 1192, 1252, 1285], "highest_polar_longitudinal_frequency_cm-1": 1291}, "structure": {"cell": {"a": 4.874, "b": 8.482, "c": 7.865, "beta": 119.54}, "sites": [["Mg", "2a", 0, 0, 0], ["Cl", "4e", 0.308, 0.1705, 0.7491], ["O", "4e", 0.0621, 0.1199, 0.7906], ["O", "4e", 0.2765, 0.1606, 0.2158], ["O", "4e", 0.2882, 0.09, 0.5865], ["O", "4e", 0.388, 0.6441, 0.5749]], "relaxed_in": "r²SCAN", "starting_structure": "a measured one from the Crystallography Open Database"}, "ground_state": {"method": "r²SCAN", "program": "dft", "energy_above_hull_meV_per_atom": 83, "magnetic_order": "none"}, "notes_on_the_results": {"notes": ["Of the 2.22 that the ions add to the mean permittivity, 0.47 comes from the vibration at 274 cm⁻¹ (kinetic energy 81% Mg and 17% O), 0.24 from that at 332 cm⁻¹ (71% Mg and 26% O) and 0.20 from that at 147 cm⁻¹ (69% O, 18% Mg and 12% Cl). The lowest vibration that adds 0.1 or more is at 123 cm⁻¹ (56% O, 32% Cl and 12% Mg), and adds 0.11. The polar vibrations' mean frequency, weighted by what each adds and taken over inverse squares, is 248 cm⁻¹. That leaves out those under 123 cm⁻¹, which together add only 0.02.", "The lowest optical vibration's kinetic energy is 74% O and 21% Cl, and the highest one's 57% O and 43% Cl.", "The structure's symmetry forbids piezoelectricity."]}, "run_times": {"this_property": ["r²SCAN DFPT Γ-point phonons, permittivity and Born charges with their ground state (22 atoms, 36 k-points, further k-points of its own for the field's response): 37 s on 16 vCPUs (AMD EPYC)."]}}